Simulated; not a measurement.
{"formula": "Sr3SnAs4", "space_group": "Pnma", "property": "relaxed structure and formation energy", "method": {"name": "r²SCAN+rVV10", "program": "dft"}, "notes": ["A learned potential took the relaxation's first steps, and DFT finished it. No distortion of lower symmetry was looked for, except any that an order of spins or orbitals brings, so the crystal may be unstable against one.", "The values with spin–orbit coupling rest on a further run, with no atom moved. All the others leave it out.", "The hull is built from a list of measured and predicted phases of these elements, in the same method. Most of those were relaxed by a learned potential and then loosely by DFT, which in a few left the potential's cell as it was.", "A label such as Sr1 counts that element's sites, in the structure's order.", "Our list of phases has no other structure of this formula, so none was compared."], "caution": "Some of these results are doubtful; see the notes after them.", "structure": {"cell": {"a": 8.546, "b": 10.811, "c": 9.982}, "sites": [["Sr", "4c", 0.156, 0.25, 0.0903], ["Sr", "8d", 0.0514, 0.5536, 0.3102], ["Sn", "4c", 0.265, 0.25, 0.5425], ["As", "4c", 0.0205, 0.25, 0.3897], ["As", "4c", 0.1849, 0.25, 0.7879], ["As", "8d", 0.1304, 0.5327, 0.9603]], "relaxed_in": "r²SCAN+rVV10", "before_relaxation": {"source": "a calculated one from the Alexandria database", "space_group": "Pnma", "cell": {"a": 8.668, "b": 10.882, "c": 10.112}, "sites": [["Sr", "4c", 0.1564, 0.25, 0.0908], ["Sr", "8d", 0.0515, 0.5545, 0.3104], ["Sn", "4c", 0.2654, 0.25, 0.5421], ["As", "4c", 0.0209, 0.25, 0.3887], ["As", "4c", 0.1841, 0.25, 0.7886], ["As", "8d", 0.1302, 0.5316, 0.9584]]}}, "values": {"formation_energy_eV_per_atom": -0.987, "energy_above_hull_meV_per_atom": 83, "cohesive_energy_eV_per_atom": 3.68, "band_gap_eV": 0.89, "gap_is_direct": true, "least_direct_gap_eV": 0.89, "density_g_per_cm3": 4.91, "volume_Å3_per_atom": 28.82, "magnetic_order": "none", "formation_energy_with_spin_orbit_eV_per_atom": -0.987, "band_gap_with_spin_orbit_eV": 0.88, "least_direct_gap_with_spin_orbit_eV": 0.88, "dimensions_of_bonding": 3, "is_polar": false, "nearest_neighbours_Å": {"As–As": 2.47, "Sn–As": 2.54, "Sr–As": 3.03}, "neighbours": {"Sr1": "7 As at 3.03 to 3.43 Å", "Sr2": "7 As at 3.09 to 3.72 Å and 2 Sn at 3.74 and 3.76 Å [1 more As at 4.27 Å]", "Sn": "4 As (1 at 2.54, 1 at 2.59 and 2 at 2.64 Å) [SnAs₄, with angles of 95, 111, 113 and 125°]", "As1": "1 Sn at 2.59 Å and 6 Sr at 3.12 to 3.72 Å", "As2": "1 Sn at 2.54 Å and 5 Sr (1 at 3.03, 2 at 3.09 and 2 at 3.10 Å)", "As3": "1 As at 2.47 Å, 1 Sn at 2.64 Å (As–As–Sn 117°) and 5 Sr at 3.24 to 3.57 Å"}, "shortest_distances_of_other_pairs_Å": {"Sr–Sn": 3.6}, "lowest_mixture_of_other_formulas": [{"formula": "Sr5Sn2As6", "space_group": "Pbam", "share_of_atoms": 0.812, "formation_energy_eV_per_atom": -1.099, "structure_is_from": "the Materials Project"}, {"formula": "SrAs3", "space_group": "C2/m", "share_of_atoms": 0.1, "formation_energy_eV_per_atom": -0.746, "structure_is_from": "the Materials Project"}, {"formula": "Sr3As4", "space_group": "Fdd2", "share_of_atoms": 0.087, "formation_energy_eV_per_atom": -1.163, "structure_is_from": "the Materials Project"}], "energy_above_that_mixture_meV_per_atom": 83}, "notes_on_the_results": {"notes": ["Through its 7 As, Sr1 shares faces with 6 Sr, edges with 2 Sr and 1 Sn, and corners with 8 Sr and 5 Sn. Through its 7 As, Sr2 shares faces with 4 Sr, edges with 4 Sr and 3 Sn, and corners with 10 Sr and 1 Sn. Through its 4 As, Sn shares edges with 7 Sr, and corners with 7 Sr.", "The formation energy is relative to fcc Sr (ferromagnetic in r²SCAN+rVV10, unlike the real metal; the moments lower that metal by about 8 meV per Sr atom), grey Sn and grey As.", "No moments survive from a start with parallel spins.", "The band gap is direct, at a point near k = (0.33, 0, 0). Here k is in the reciprocal axes of the conventional cell.", "At its size, the gap in r²SCAN+rVV10 is typically 20 to 40% too narrow, by our tests, and can be under half the real one."], "on_the_method": {"known_error": "On compounds with a large volume per atom in our tests, it missed measured formation enthalpies by 0.06 eV per atom and volumes by 1.7% on average. Its competing phases and elements may have used any of our builds. Put on one zero, their energies agreed within 0.13 meV per atom in nine of ten, but about one magnetic run in fifty ended in another state."}}, "run_times": {"relaxation_and_ground_state": ["The learned potential PET-MAD, first guess at the structure, which DFT may not use (32 atoms): 22 s on 4 vCPUs (AMD EPYC).", "r²SCAN+rVV10 single point, 3 runs (32 atoms): from 12 s (3×3×3 k-mesh) to 27 s (3×3×3 k-mesh, spin-polarised) on 16 vCPUs, summing to 52 s.", "r²SCAN+rVV10 relaxation (32 atoms, 24 k-points, 9 steps): 35 s on 16 vCPUs (AMD EPYC).", "r²SCAN+rVV10 single point with band energies, 3 runs (32 atoms, 36 k-points): from 19 s (bands at 22 k-points) to 55 s (bands at 42 k-points) on 16 vCPUs (AMD EPYC), summing to 1.8 min.", "r²SCAN+rVV10+SOC single point with band energies (32 atoms, 3×3×3 k-mesh, bands at 13 k-points): 2.0 min on 16 vCPUs (Intel Xeon).", "Together these used 85 vCPU-minutes."]}}